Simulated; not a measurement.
{"formula": "SrPtZn", "space_group": "P-6m2", "property": "relaxed structure and formation energy", "method": {"name": "r²SCAN", "program": "our DFT code", "known_error": "On alloys and other crystals with few anions or none in our tests, it missed measured formation enthalpies by 0.05 eV per atom and volumes by 1.5% on average. Its competing phases and elements may have used any of our builds. Put on one zero, their energies agreed within 0.13 meV per atom in nine of ten, but about one magnetic run in fifty ended in another state."}, "notes": ["A learned potential took the relaxation's first steps, and DFT finished it. No distortion of lower symmetry was looked for, except any that an order of spins or orbitals brings, so the crystal may be unstable against one.", "The values with spin–orbit coupling rest on a further run, with no atom moved. All the others leave it out. In our tests on six compounds, our DFT code and VASP differed by 0.01 eV per atom on average in the coupling's effect on the formation energy.", "The hull is built from a list of measured and predicted phases of these elements, in the same method. Most of those were relaxed by a learned potential and then loosely by DFT, which in a few left the potential's cell as it was.", "In our tests the cohesive energies of 22 transition metals missed by 0.4 eV per atom on average, and a compound carries its elements' errors in proportion.", "The states at the Fermi level are averaged over about 0.1 eV.", "The formation energy is relative to fcc Sr (ferromagnetic in r²SCAN, unlike the real metal; the moments lower that metal by about 8 meV per Sr atom), fcc Pt and hcp Zn."], "structure": {"cell": {"a": 4.348, "c": 4.324}, "sites": [["Sr", "1a", 0, 0, 0], ["Pt", "1d", "1/3", "2/3", 0.5], ["Zn", "1f", "2/3", "1/3", 0.5]], "relaxed_in": "r²SCAN", "before_relaxation": {"source": "a calculated one from the Alexandria database", "space_group": "P-6m2", "cell": {"a": 4.401, "c": 4.319}, "sites": [["Sr", "1a", 0, 0, 0], ["Pt", "1d", "1/3", "2/3", 0.5], ["Zn", "1f", "2/3", "1/3", 0.5]]}}, "values": {"formation_energy_eV_per_atom": -0.766, "energy_above_hull_meV_per_atom": 12, "cohesive_energy_eV_per_atom": 3.75, "band_gap_eV": 0.0, "states_at_fermi_level_per_eV_per_atom": 0.34, "unenhanced_sommerfeld_coefficient_mJ_per_K2_per_mol_of_atoms": 0.81, "density_g_per_cm3": 8.16, "volume_Å3_per_atom": 23.6, "magnetic_order": "none", "formation_energy_with_spin_orbit_eV_per_atom": -0.73, "band_gap_with_spin_orbit_eV": 0.0, "states_at_fermi_level_with_spin_orbit_per_eV_per_atom": 0.38, "dimensions_of_bonding": 3, "is_polar": false, "nearest_neighbours_Å": {"Pt–Zn": 2.51, "Sr–Pt": 3.31}, "neighbours": {"Sr": "6 Pt at 3.31 Å and 6 Zn at 3.31 Å", "Pt": "3 Zn at 2.51 Å and 6 Sr at 3.31 Å", "Zn": "3 Pt at 2.51 Å and 6 Sr at 3.31 Å"}, "lowest_mixture_of_other_formulas": [{"formula": "Sr2Pt2Zn", "space_group": "Immm", "share_of_atoms": 0.556, "formation_energy_eV_per_atom": -0.839, "structure_is_by_analogy": true}, {"formula": "SrPtZn2", "space_group": "Pnma", "share_of_atoms": 0.444, "formation_energy_eV_per_atom": -0.632, "structure_is_by_analogy": true}], "energy_above_that_mixture_meV_per_atom": -19}, "notes_on_the_results": {"notes": ["The crystal lies 12 meV per atom above another structure of this formula, one from Alexandria in space group P6_3/mmc. That structure has a formation energy of −0.778 eV per atom and 23.6 Å³ per atom, and is listed with 6 atoms in its primitive cell. On its own mesh of k-points, that structure's gap is zero in r²SCAN.", "No lower state came from starting with parallel spins."]}, "run_times": {"relaxation_and_ground_state": ["The learned potential PET-MAD, first guess at the structure, which DFT may not use (3 atoms): 11 s on 4 vCPUs (Intel Xeon).", "Our DFT code, r²SCAN single point, 4 runs (3 atoms): from 5 s (8×8×8 k-mesh, light settings) to 10 s (8×8×8 k-mesh, spin-polarised, light settings) on 4 vCPUs (Intel Xeon), summing to 30 s.", "Our DFT code, r²SCAN relaxation (3 atoms, 9×9×9 k-mesh, 5 steps): 13 s on 4 vCPUs (Intel Xeon).", "Our DFT code, r²SCAN relaxation (3 atoms, 3,600 k-points, 5 steps): 11 s on 16 vCPUs (Intel Xeon).", "Our DFT code, r²SCAN single point with band energies (3 atoms, 9×9×9 k-mesh, bands at 236 k-points): 15 s on 4 vCPUs (Intel Xeon).", "Our DFT code, r²SCAN single point with density of states (3 atoms, 13×13×13 k-mesh): 23 s on 4 vCPUs (Intel Xeon).", "Our DFT code, r²SCAN+SOC single point with density of states (3 atoms, 13×13×13 k-mesh): 9 s on 16 vCPUs (AMD EPYC).", "Together these used 11 vCPU-minutes."]}}